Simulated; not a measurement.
{"formula": "YPd2Sb", "space_group": "Fm-3m", "property": "phonon spectrum", "method": {"name": "harmonic phonons by finite displacements in r²SCAN", "program": "Our DFT code for the forces and phonopy 4.13 for the interpolation, with our own scripts for the force constants and sums", "known_error": "In our tests of r²SCAN, 11 of 136 crystals with a measured structure had an imaginary mode, and in 7 crystals whose lowest mode was at 20i to 73i cm⁻¹, VASP's lay within 9 cm⁻¹ of it."}, "notes": ["The force constants are from frozen waves at 6 distinct wavevectors, on a superlattice that is at least 13 Å across.", "The electrons are smeared by 0.15 eV, which weakens any anomaly that comes from the Fermi surface.", "The zone's boundary is listed only where a wave doubles the cell.", "In a metal an imaginary mode can depend on the functional: in our test on a compound without moments, one of about 70i cm⁻¹ in r²SCAN was a real 75 in PBEsol.", "The k-points can move a metal's low modes far: in our tests a denser mesh raised one by half in one metal, and made a large imaginary one real in another.", "The dispersion's lines are in the reciprocal axes of the conventional cell, and run from Γ up to the wave that doubles the primitive cell. A point with * is interpolated, which is least sure for the lowest branches, and can make a real mode imaginary.", "A negative frequency is an imaginary one.", "The values leave out spin–orbit coupling."], "caution": "Some of these results are doubtful; see the notes after them.", "structure": {"cell": {"a": 6.773}, "sites": [["Y", "4a", 0, 0, 0], ["Pd", "8c", 0.25, 0.25, 0.25], ["Sb", "4b", 0.5, 0.5, 0.5]], "relaxed_in": "r²SCAN", "starting_structure": "a calculated one from the Materials Cloud three-dimensional crystals database, as copied in the data set Massive Atomic Diversity"}, "values": {"has_imaginary_modes": true, "most_imaginary_frequency_cm-1": -42, "most_imaginary_at": "X", "highest_frequency_cm-1": 175, "optical_frequencies_at_gamma_cm-1": [68, 68, 68, 84, 84, 84, 160, 160, 160], "frequencies_at_zone_boundary_cm-1": {"X": [-42, -42, 19, 73, 73, 80, 98, 101, 101, 170, 170, 175], "L": [34, 34, 40, 43, 48, 48, 110, 110, 126, 153, 153, 171]}, "dispersion_cm-1": {"(ζ, 0, 0)": {"ζ = 0": [0, 0, 0, 68, 68, 68, 84, 84, 84, 160, 160, 160], "ζ = 1/4*": [24, 24, 40, 61, 61, 65, 89, 89, 96, 156, 162, 162], "ζ = 1/2": [24, 24, 54, 55, 55, 64, 96, 96, 112, 154, 166, 166], "ζ = 3/4*": [-32, -32, 35, 67, 67, 76, 101, 101, 104, 168, 169, 169], "ζ = 1": [-42, -42, 19, 73, 73, 80, 98, 101, 101, 170, 170, 175]}, "(ζ, ζ, 0)": {"ζ = 0": [0, 0, 0, 68, 68, 68, 84, 84, 84, 160, 160, 160], "ζ = 1/4*": [-8, 27, 49, 53, 64, 70, 91, 97, 101, 156, 160, 163], "ζ = 1/2": [-28, -26, 19, 61, 71, 73, 98, 111, 124, 151, 163, 167], "ζ = 3/4*": [-37, 14, 25, 53, 61, 72, 99, 106, 118, 162, 169, 172], "ζ = 1": [-42, -42, 19, 73, 73, 80, 98, 101, 101, 170, 170, 175]}, "(ζ, ζ, ζ)": {"ζ = 0": [0, 0, 0, 68, 68, 68, 84, 84, 84, 160, 160, 160], "ζ = 1/8*": [13, 13, 41, 59, 67, 67, 89, 89, 90, 159, 159, 161], "ζ = 1/4*": [22, 22, 27, 62, 62, 71, 99, 99, 105, 157, 157, 163], "ζ = 3/8*": [7, 29, 29, 54, 54, 67, 107, 107, 121, 154, 154, 168], "ζ = 1/2": [34, 34, 40, 43, 48, 48, 110, 110, 126, 153, 153, 171]}}, "density_of_states": {"bin_width_cm-1": 10, "percent_of_modes": [1, 2, 4, 4, 4, 7, 11, 5, 0, 5, 12, 4, 4, 0, 0, 8, 13, 4], "percent_imaginary": 11.9}, "mean_frequency_cm-1": null, "zero_point_energy_meV_per_atom": null, "vibrational_entropy_J_per_K_mol_atoms": null, "isochoric_heat_capacity_J_per_K_mol_atoms": null}, "ground_state": {"method": "r²SCAN", "program": "our DFT code", "energy_above_hull_meV_per_atom": 120, "magnetic_order": "none"}, "notes_on_the_results": {"notes": ["The imaginary modes weren't calculated again with more k-points, although too few can make one where the bands are steep.", "There are imaginary modes at 2 of the 6 wavevectors that were calculated. The lowest calculated mode is 42i cm⁻¹ at X. It has 86% of its kinetic energy on Pd, and moves the atoms mostly across the wavevector. Pd moves furthest. So the crystal, as calculated, would distort at 0 K, unless zero-point motion prevents it. Heat can make such a structure stable, which harmonic phonons can't show.", "The sums over the modes don't count as values, since they need every mode to be real. With every imaginary mode, which is 11.9% of all, taken as a real one of the same size, the sums over the zone give a mean frequency of 90 cm⁻¹, a zero-point energy of 16.6 meV per atom, and at 298 K an entropy of 52.2 and a heat capacity of 24.4 J/(K·mol of atoms). The lowest gap in the spectrum runs from 127 to 151 cm⁻¹."]}, "run_times": {"this_property": ["Our DFT code, r²SCAN single point (4 atoms, 12×12×12 k-mesh): 9 s on 4 vCPUs (Intel Xeon).", "Our DFT code, r²SCAN single point, 11 runs: from 21 s (4 atoms, 12×12×12 k-mesh) to 82 s (16 atoms, 432 k-points) on 16 vCPUs (AMD EPYC), summing to 9.2 min.", "phonopy, phonon spectrum and thermal properties from given force constants (4 atoms): 2 s on 4 vCPUs (AMD EPYC).", "phonopy, phonon density of states from given force constants (4 atoms): 2 s on 4 vCPUs (AMD EPYC).", "phonopy, phonon dispersion from given force constants (4 atoms): 2 s on 4 vCPUs (AMD EPYC).", "Together these used 2.5 vCPU-hours."]}}